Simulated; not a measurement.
{"formula": "Ca2Pd3ZnAs4", "space_group": "P-4m2", "property": "band gap", "method": {"name": "HSE06, without phonons or spin–orbit coupling", "program": "dft", "known_error": "In our tests HSE06 closed several narrow gaps, of up to 0.3 eV, and an optical one of 0.75 eV. A zero can also be false where the real crystal has a lower symmetry."}, "structure": {"cell": {"a": 4.24, "c": 10.66}, "sites": [["Ca", "2g", 0, 0.5, 0.2509], ["Pd", "1a", 0, 0, 0], ["Pd", "2g", 0, 0.5, 0.6306], ["Zn", "1b", 0.5, 0.5, 0], ["As", "1c", 0.5, 0.5, 0.5], ["As", "1d", 0, 0, 0.5], ["As", "2g", 0, 0.5, 0.8609]], "relaxed_in": "r²SCAN", "starting_structure": "a calculated one from the Alexandria database"}, "values": {"band_gap_eV": 0.0}, "ground_state": {"method": "r²SCAN", "program": "dft", "energy_above_hull_meV_per_atom": 74, "band_gap_eV": 0.0, "magnetic_order": "none"}, "run_times": {"this_property": ["HSE06 single point with band energies (10 atoms, 147 k-points, bands at 7 k-points): 50 s on 16 vCPUs (AMD EPYC)."]}}